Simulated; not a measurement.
{"material": "ScZn₁₂ on GaP(110)", "family": "metallic compounds on III–V and II–VI semiconductors", "design": {"semiconductor": "GaP", "face": "(110)", "contact": "ScZn12"}, "name": "ScZn₁₂ on GaP(110)", "semiconductor": "GaP", "semiconductor_face": "(110)", "contact": "ScZn12", "contact_structure": "relaxed from COD 1527690", "contact_space_group": "I4/mmm", "spin": "none, so any magnetic order is left out", "terminating_element": null, "segregated_element": null, "method": "Periodic cells of alternating semiconductor and contact, each with two interfaces and its own orientation of the contact, which takes the strain. The learned potential PET-MAD chose each cell's endings and arrangement. Our DFT code then relaxed all but the semiconductor's middle in r²SCAN (PAW, 480 eV). A barrier joins r²SCAN's Fermi level to the bulk's HSE06 band edges through the electrostatic potential in that middle, with spin–orbit coupling in the valence edge. It and the interface energy are means of the cell's two interfaces. The interface energy is against the bulk semiconductor and the strained contact, whose strain energy is the learned potential's, at the chemical potentials given, which are in the middle of any range that is left free, and against the pure element for any added atoms. That with no reservoir has each cell at the potentials that favour it least, of those that the two crystals allow. A relaxation has settled once its forces are under 0.12 eV/Å and the next step promises under 0.03 eV, or once they are under 0.35 eV/Å and two steps have gained under 0.03 eV.", "check_against_measurements": {"summary": "This method failed its comparison with measurements on such contacts. Against 47 published barriers of cleanly laid contacts on III–V crystals, nearly all pure metals and two on an antimony-covered face, it was 0.30 eV off (root mean square), and 0.19 eV too low on average. The difference between two contacts on one crystal was 0.22 eV off, which is worse than the 0.17 eV of predicting none, though the difference between two semiconductors under one metal did beat that. These compounds, the ordered alloys and interface energies are unchecked. So these values are this method's, and aren't known to be a real contact's.", "properties": {}}, "notes": ["with one cell, the barrier is that of the arrangement found, and another search could give a different one", "every interface is clean and at 0 K; the search lets the outer 3 to 4 Å of each crystal mix, which for a reactive metal can take up most or all of the contact, as that may be only 11 Å thick", "the search is short and can miss the lowest arrangement, and the barriers have no image lowering or band bending", "the k-mesh is shifted to leave out the zone's centre, so states at a band's very edge aren't sampled; a negative barrier means that the Fermi level lies in the band, and its size is rough", "VASP supplied the band edges' small steps from the k-mesh to the true extrema, and the spin–orbit shift"], "electron_barrier_eV": 1.08, "hole_barrier_eV": 1.15, "hse06_band_gap_eV": 2.23, "interface_energy_J_per_m2": 0.7, "interface_energy_with_no_reservoir_J_per_m2": 1.17, "values_are": "means over the cells", "cells_without_a_result": 0, "barrier_standard_error_eV": 0.14, "barrier_standard_error_is": "from the 0.14 eV by which such a contact's cells usually scatter", "chemical_potentials_against_the_elements_eV": {"Ga": -0.53, "P": -0.53, "Sc": -1.1, "Zn": -0.09}, "cells": [{"contact_face": "(101)", "contact_strains_percent": [0.8, -4.2], "area_angstrom2": 84.0, "formula": "Ga50P52Sc10Zn77", "electron_barrier_eV": 1.08, "hole_barrier_eV": 1.15, "interface_energy_J_per_m2": 0.7, "k_mesh": [4, 2, 1], "largest_force_eV_per_angstrom": 0.055, "relaxation_settled": true, "thickest_mixed_layer_angstrom": 0.0, "contact_atoms": 87, "contact_atoms_over_3.6_angstrom_from_the_semiconductors": 63, "structure_from_the_learned_potential": {"lattice_angstrom": [[3.854, 5.45, 0.0], [-11.561, 5.45, 0.0], [1.847, -2.287, 40.358]], "species": ["Zn", "Zn", "Zn", "Zn", "Zn", "Zn", "Zn", "Zn", "Zn", "Zn", "Zn", "Zn", "Zn", "Zn", "Zn", "Zn", "Zn", "Zn", "Zn", "Sc", "Zn", "Zn", "Sc", "Zn", "Sc", "Zn", "Ga", "P", "Zn", "Ga", "P", "P", "P", "P", "P", "P", "P", "Ga", "Ga", "Ga", "Ga", "Ga", "Ga", "Ga", "Ga", "P", "P", "P", "P", "Ga", "P", "Ga", "P", "Ga", "P", "Ga", "P", "Ga", "P", "Ga", "P", "Ga", "P", "Ga", "P", "Ga", "P", "Ga", "P", "Ga", "P", "Ga", "P", "Ga", "P", "Ga", "P", "Ga", "P", "Ga", "P", "Ga", "P", "Ga", "P", "Ga", "P", "Ga", "P", "Ga", "P", "Ga", "P", "Ga", "P", "Ga", "P", "Ga", "P", "Ga", "P", "Ga", "P", "Ga", "P", "P", "P", "P", "P", "Ga", "Ga", "Ga", "Ga", "Ga", "Ga", "Ga", "Ga", "P", "P", "P", "P", "Ga", "Ga", "P", "P", "P", "Ga", "P", "Ga", "Sc", "Zn", "Sc", "Zn", "Sc", "Zn", "Zn", "Zn", "Zn", "Zn", "Zn", "Zn", "Zn", "Zn", "Zn", "Zn", "Zn", "Zn", "Zn", "Zn", "Zn", "Zn", "Zn", "Zn", "Zn", "Zn", "Sc", "Sc", "Zn", "Zn", "Zn", "Zn", "Zn", "Zn", "Zn", "Zn", "Zn", "Zn", "Zn", "Zn", "Zn", "Zn", "Zn", "Zn", "Zn", "Zn", "Zn", "Zn", "Zn", "Zn", "Zn", "Zn", "Sc", "Sc", "Zn", "Zn", "Zn", "Zn", "Zn", "Zn"], "cartesian_positions_angstrom": [[2.003, 5.816, -16.825], [-3.863, 8.57, -16.748], [-9.369, 7.037, -16.715], [-3.446, 4.357, -16.847], [-1.437, 2.987, -16.251], [-2.418, 6.661, -15.918], [0.079, 7.08, -15.923], [-4.963, 6.349, -15.778], [-5.773, 9.924, -15.617], [0.856, 3.719, -15.755], [-7.368, 5.62, -15.673], [-8.193, 9.356, -15.68], [-0.013, 1.091, -15.228], [-5.538, 3.75, -15.5], [-1.034, 4.929, -14.677], [-6.544, 7.792, -14.366], [-9.382, 7.598, -14.173], [-3.613, 4.805, -14.131], [-2.118, 2.493, -13.969], [-3.84, 8.4, -13.838], [-1.011, 7.409, -13.761], [-6.612, 10.902, -13.254], [1.721, 5.198, -13.292], [-7.735, 5.981, -13.134], [-1.815, 5.495, -11.963], [-6.048, 8.199, -11.786], [-1.906, 8.313, -11.603], [-7.868, 9.779, -11.644], [-9.519, 7.979, -11.667], [-1.917, 2.496, -11.564], [-7.752, 4.173, -11.594], [-3.834, 4.147, -11.543], [0.08, 3.962, -11.496], [-5.831, 6.9, -9.772], [-9.606, 6.807, -9.661], [-1.883, 6.839, -9.661], [-1.917, 1.356, -9.542], [-7.68, 10.919, -9.608], [-3.936, 5.553, -9.61], [-7.692, 5.474, -9.575], [0.089, 5.368, -9.562], [-5.794, 8.155, -7.76], [-9.608, 8.15, -7.725], [-1.939, 2.758, -7.664], [-1.905, 8.212, -7.671], [-3.85, 4.137, -7.721], [-7.705, 4.061, -7.709], [-7.701, 9.536, -7.709], [0.011, 4.061, -7.648], [-7.702, 5.445, -5.776], [-5.786, 6.82, -5.801], [-3.866, 5.468, -5.766], [-1.918, 6.807, -5.786], [0.01, -0.005, -5.783], [-9.627, 6.805, -5.784], [0.012, 5.456, -5.758], [-1.925, 1.362, -5.77], [-5.781, 8.175, -3.854], [-7.708, 4.088, -3.854], [-5.781, 2.725, -3.854], [-3.854, 4.088, -3.854], [1.927, 2.725, -3.854], [-7.708, 9.538, -3.854], [-1.927, 2.725, -3.854], [0.0, 4.088, -3.854], [-7.708, 5.45, -1.927], [-5.781, 6.812, -1.927], [-3.854, 5.45, -1.927], [-1.927, 6.812, -1.927], [0.0, 0.0, -1.927], [-9.634, 6.812, -1.927], [0.0, 5.45, -1.927], [-1.927, 1.362, -1.927], [-5.781, 8.175, 0.0], [-7.708, 4.088, 0.0], [-1.927, 8.175, 0.0], [-3.854, 4.088, 0.0], [1.927, 2.725, 0.0], [-7.708, 9.538, 0.0], [-1.927, 2.725, 0.0], [0.0, 4.088, 0.0], [-7.708, 5.45, 1.927], [-5.781, 6.812, 1.927], [-3.854, 5.45, 1.927], [-1.927, 6.812, 1.927], [0.0, 0.0, 1.927], [-9.634, 6.812, 1.927], [0.0, 5.45, 1.927], [-1.927, 1.362, 1.927], [-5.781, 8.175, 3.854], [-7.708, 4.088, 3.854], [-5.781, 2.725, 3.854], [-3.854, 4.088, 3.854], [1.927, 2.725, 3.854], [-7.708, 9.538, 3.854], [-1.927, 2.725, 3.854], [0.0, 4.088, 3.854], [-7.718, 5.46, 5.771], [-5.775, 6.792, 5.764], [-3.854, 5.424, 5.796], [-1.943, 6.805, 5.781], [-0.001, -0.002, 5.772], [-9.644, 6.815, 5.782], [-0.001, 5.459, 5.772], [-1.922, 1.361, 5.776], [-7.697, 9.505, 7.688], [-0.007, 4.119, 7.712], [-3.872, 4.026, 7.726], [-7.72, 4.107, 7.713], [-9.654, 8.194, 7.691], [-5.765, 8.169, 7.658], [-1.906, 2.721, 7.699], [-1.972, 8.145, 7.715], [-0.015, 5.55, 9.592], [-7.703, 10.856, 9.598], [-7.744, 5.482, 9.619], [-3.821, 5.3, 9.699], [-5.733, 6.757, 9.573], [-9.677, 6.852, 9.644], [-1.877, 1.371, 9.629], [-2.013, 6.814, 9.664], [-5.529, 8.094, 11.444], [1.7, 2.846, 11.544], [-0.105, 4.338, 11.6], [-7.767, 9.583, 11.619], [-3.864, 3.855, 11.668], [-1.758, 2.625, 11.651], [-7.708, 4.305, 11.691], [-2.08, 8.058, 11.697], [-7.766, 6.897, 12.683], [2.85, 5.771, 13.175], [0.027, 6.986, 13.354], [-5.154, 6.84, 13.6], [-5.981, 9.685, 13.624], [-10.236, 7.166, 13.77], [-3.963, 4.681, 13.854], [0.739, 4.222, 13.902], [-2.689, 6.928, 13.853], [-1.09, 2.473, 14.444], [-6.804, 4.916, 14.363], [-8.441, 8.94, 14.996], [-1.476, 4.974, 14.952], [-5.532, 3.213, 15.504], [-6.599, 7.241, 15.528], [-8.786, 6.068, 15.554], [0.15, 0.455, 15.58], [-4.174, 8.372, 15.557], [1.513, 5.816, 15.61], [-3.04, 3.193, 15.723], [-4.548, 5.58, 16.267], [0.984, 2.843, 16.269], [-6.222, 9.494, 16.628], [-0.62, 6.71, 16.574], [-7.957, 7.658, 17.696], [-2.203, 4.892, 17.666], [-1.477, 2.056, 17.894], [-7.243, 4.83, 17.859], [-10.126, 6.188, 17.784], [-4.402, 3.439, 17.843], [0.367, 4.814, 17.716], [-5.301, 7.538, 17.781], [2.968, 4.664, 17.632], [-2.754, 7.422, 17.74], [1.254, 2.878, 19.046], [-4.48, 5.607, 19.124], [-0.107, 6.848, 19.464], [-5.847, 9.573, 19.399], [-0.65, 4.279, 19.974], [-6.38, 6.966, 20.037], [-3.1, 3.824, 20.035], [-8.845, 6.564, 19.99], [1.742, 5.163, 19.933], [-4.043, 7.884, 20.08], [0.239, 0.624, 20.0], [-5.559, 3.372, 20.104], [-2.219, 6.245, 20.764], [-7.976, 8.924, 20.625], [-1.654, 2.028, 20.873], [-7.468, 4.745, 20.96], [-5.407, 8.316, 22.426], [0.316, 5.679, 22.193], [1.075, 2.825, 22.199], [-4.723, 5.512, 22.339], [-7.609, 6.883, 22.27], [-1.856, 4.192, 22.228], [2.902, 5.406, 22.175], [-2.815, 8.231, 22.361], [-9.811, 5.341, 22.151], [-4.042, 2.711, 22.388]]}, "structure_relaxed_in_r2scan": {"lattice_angstrom": [[3.854, 5.45, 0.0], [-11.561, 5.45, 0.0], [1.87, -2.264, 40.436]], "species": ["Zn", "Zn", "Zn", "Zn", "Zn", "Zn", "Zn", "Zn", "Zn", "Zn", "Zn", "Zn", "Zn", "Zn", "Zn", "Zn", "Zn", "Zn", "Zn", "Sc", "Zn", "Zn", "Sc", "Zn", "Sc", "Zn", "Ga", "P", "Zn", "Ga", "P", "P", "P", "P", "P", "P", "P", "Ga", "Ga", "Ga", "Ga", "Ga", "Ga", "Ga", "Ga", "P", "P", "P", "P", "Ga", "P", "Ga", "P", "Ga", "P", "Ga", "P", "Ga", "P", "Ga", "P", "Ga", "P", "Ga", "P", "Ga", "P", "Ga", "P", "Ga", "P", "Ga", "P", "Ga", "P", "Ga", "P", "Ga", "P", "Ga", "P", "Ga", "P", "Ga", "P", "Ga", "P", "Ga", "P", "Ga", "P", "Ga", "P", "Ga", "P", "Ga", "P", "Ga", "P", "Ga", "P", "Ga", "P", "Ga", "P", "P", "P", "P", "P", "Ga", "Ga", "Ga", "Ga", "Ga", "Ga", "Ga", "Ga", "P", "P", "P", "P", "Ga", "Ga", "P", "P", "P", "Ga", "P", "Ga", "Sc", "Zn", "Sc", "Zn", "Sc", "Zn", "Zn", "Zn", "Zn", "Zn", "Zn", "Zn", "Zn", "Zn", "Zn", "Zn", "Zn", "Zn", "Zn", "Zn", "Zn", "Zn", "Zn", "Zn", "Zn", "Zn", "Sc", "Sc", "Zn", "Zn", "Zn", "Zn", "Zn", "Zn", "Zn", "Zn", "Zn", "Zn", "Zn", "Zn", "Zn", "Zn", "Zn", "Zn", "Zn", "Zn", "Zn", "Zn", "Zn", "Zn", "Zn", "Zn", "Sc", "Sc", "Zn", "Zn", "Zn", "Zn", "Zn", "Zn"], "cartesian_positions_angstrom": [[2.011, 5.809, -16.871], [-3.849, 8.576, -16.768], [-9.361, 7.034, -16.734], [-3.482, 4.354, -16.881], [-1.488, 2.997, -16.258], [-2.423, 6.651, -15.914], [0.074, 7.061, -15.956], [-4.982, 6.374, -15.774], [-5.774, 9.875, -15.638], [0.848, 3.692, -15.789], [-7.389, 5.626, -15.679], [-8.202, 9.355, -15.665], [-0.032, 1.11, -15.234], [-5.55, 3.783, -15.45], [-1.014, 4.925, -14.672], [-6.575, 7.783, -14.306], [-9.377, 7.557, -14.183], [-3.599, 4.838, -14.137], [-2.158, 2.498, -13.969], [-3.866, 8.404, -13.847], [-1.002, 7.421, -13.783], [-6.689, 10.827, -13.348], [1.731, 5.161, -13.329], [-7.787, 5.905, -13.146], [-1.79, 5.497, -11.992], [-6.01, 8.197, -11.776], [-1.883, 8.319, -11.616], [-7.844, 9.763, -11.64], [-9.506, 7.996, -11.668], [-1.892, 2.514, -11.566], [-7.74, 4.146, -11.571], [-3.81, 4.168, -11.525], [0.101, 3.976, -11.488], [-5.816, 6.892, -9.754], [-9.6, 6.808, -9.658], [-1.87, 6.848, -9.661], [-1.91, 1.361, -9.545], [-7.675, 10.921, -9.624], [-3.908, 5.552, -9.605], [-7.684, 5.474, -9.578], [0.09, 5.377, -9.566], [-5.794, 8.157, -7.764], [-9.608, 8.152, -7.734], [-1.937, 2.755, -7.673], [-1.897, 8.22, -7.686], [-3.84, 4.144, -7.705], [-7.705, 4.063, -7.705], [-7.701, 9.541, -7.71], [0.014, 4.066, -7.65], [-7.702, 5.443, -5.783], [-5.786, 6.826, -5.795], [-3.862, 5.473, -5.766], [-1.913, 6.816, -5.787], [0.011, -0.005, -5.787], [-9.625, 6.812, -5.784], [0.013, 5.456, -5.761], [-1.92, 1.367, -5.768], [-5.781, 8.175, -3.854], [-7.708, 4.088, -3.854], [-5.781, 2.725, -3.854], [-3.854, 4.088, -3.854], [1.927, 2.725, -3.854], [-7.708, 9.538, -3.854], [-1.927, 2.725, -3.854], [0.0, 4.088, -3.854], [-7.708, 5.45, -1.927], [-5.781, 6.812, -1.927], [-3.854, 5.45, -1.927], [-1.927, 6.812, -1.927], [0.0, 0.0, -1.927], [-9.634, 6.812, -1.927], [0.0, 5.45, -1.927], [-1.927, 1.362, -1.927], [-5.781, 8.175, 0.0], [-7.708, 4.088, 0.0], [-1.927, 8.175, 0.0], [-3.854, 4.088, 0.0], [1.927, 2.725, 0.0], [-7.708, 9.538, 0.0], [-1.927, 2.725, 0.0], [0.0, 4.088, 0.0], [-7.708, 5.45, 1.927], [-5.781, 6.812, 1.927], [-3.854, 5.45, 1.927], [-1.927, 6.812, 1.927], [0.0, 0.0, 1.927], [-9.634, 6.812, 1.927], [0.0, 5.45, 1.927], [-1.927, 1.362, 1.927], [-5.781, 8.175, 3.854], [-7.708, 4.088, 3.854], [-5.781, 2.725, 3.854], [-3.854, 4.088, 3.854], [1.927, 2.725, 3.854], [-7.708, 9.538, 3.854], [-1.927, 2.725, 3.854], [0.0, 4.088, 3.854], [-7.716, 5.457, 5.77], [-5.772, 6.794, 5.761], [-3.854, 5.421, 5.798], [-1.941, 6.804, 5.774], [0.0, -0.008, 5.776], [-9.643, 6.814, 5.77], [-0.002, 5.457, 5.77], [-1.921, 1.359, 5.768], [-7.694, 9.496, 7.682], [-0.008, 4.118, 7.698], [-3.87, 4.029, 7.72], [-7.714, 4.096, 7.692], [-9.655, 8.185, 7.686], [-5.76, 8.154, 7.67], [-1.907, 2.718, 7.692], [-1.966, 8.139, 7.714], [-0.016, 5.54, 9.588], [-7.698, 10.836, 9.601], [-7.746, 5.462, 9.608], [-3.818, 5.3, 9.701], [-5.739, 6.75, 9.579], [-9.671, 6.829, 9.606], [-1.875, 1.347, 9.589], [-2.009, 6.812, 9.65], [-5.548, 8.103, 11.446], [1.721, 2.804, 11.514], [-0.1, 4.268, 11.548], [-7.779, 9.577, 11.624], [-3.838, 3.821, 11.628], [-1.763, 2.568, 11.622], [-7.713, 4.299, 11.667], [-2.079, 8.084, 11.676], [-7.74, 6.861, 12.688], [2.881, 5.792, 13.188], [0.022, 7.078, 13.404], [-5.137, 6.856, 13.624], [-5.975, 9.703, 13.618], [-10.243, 7.194, 13.762], [-3.982, 4.68, 13.801], [0.685, 4.267, 13.84], [-2.7, 6.937, 13.837], [-1.053, 2.496, 14.534], [-6.78, 4.975, 14.477], [-8.46, 8.926, 14.962], [-1.461, 5.03, 14.996], [-5.529, 3.19, 15.506], [-6.576, 7.28, 15.549], [-8.78, 6.111, 15.558], [0.151, 0.449, 15.581], [-4.168, 8.38, 15.544], [1.492, 5.81, 15.605], [-3.037, 3.248, 15.735], [-4.621, 5.573, 16.277], [1.02, 2.823, 16.336], [-6.2, 9.514, 16.641], [-0.593, 6.737, 16.666], [-7.951, 7.663, 17.715], [-2.219, 4.897, 17.672], [-1.488, 2.068, 17.93], [-7.236, 4.822, 17.854], [-10.134, 6.17, 17.819], [-4.42, 3.454, 17.873], [0.347, 4.79, 17.727], [-5.276, 7.563, 17.786], [2.951, 4.679, 17.635], [-2.763, 7.433, 17.757], [1.246, 2.87, 19.089], [-4.48, 5.622, 19.128], [-0.09, 6.87, 19.493], [-5.856, 9.578, 19.411], [-0.668, 4.295, 19.987], [-6.395, 6.984, 20.022], [-3.106, 3.848, 20.068], [-8.843, 6.562, 20.029], [1.744, 5.172, 19.941], [-4.051, 7.892, 20.125], [0.252, 0.625, 20.053], [-5.558, 3.372, 20.143], [-2.216, 6.258, 20.792], [-7.994, 8.922, 20.656], [-1.652, 2.045, 20.928], [-7.466, 4.753, 20.992], [-5.38, 8.323, 22.525], [0.312, 5.687, 22.219], [1.06, 2.836, 22.238], [-4.725, 5.532, 22.359], [-7.562, 6.887, 22.319], [-1.856, 4.223, 22.279], [2.9, 5.411, 22.193], [-2.813, 8.239, 22.407], [-9.772, 5.384, 22.253], [-4.034, 2.743, 22.461]]}}], "notes_on_the_results": {"notes": ["the search could add or remove atoms at the chemical potentials given, as if from a reservoir, and the interface energy includes what that gained; had the two crystals been their only source, with pure elements left over, the same cells would give 1.17 J/m², or less if those elements reacted in turn"]}, "run_times": ["structure search with the learned potential PET-MAD (189 atoms): 821 s on 16 vCPUs (AMD EPYC).", "r²SCAN relaxation in our DFT code (189 atoms): 180 s on 16 vCPUs (AMD EPYC).", "r²SCAN single point in our DFT code (189 atoms): 318 s on 60 vCPUs (AMD EPYC)."]}